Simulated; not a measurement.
{"formula": "IrS2", "space_group": "Pnma", "property": "large polarons", "method": {"name": "r²SCAN, by Fröhlich's model and Feynman's solution of it, from the band masses, the Born charges and the vibrations at Γ", "program": "dft", "known_error": "In our tests on six simple semiconductors and halides, the electrons' coupling lay within 20% of the value that follows from measurements in five (listed by Devreese, arXiv:cond-mat/0004497) and was half of it in CuCl (whose measured phonon we took from memory), and holes, edges of d or f bands and compounds of Pb, Bi or Po weren't tested."}, "notes": ["Spin–orbit coupling is left out. Where an edge is made of the levels of Ir, other than s levels, it can change that carrier's mass severalfold, and the other values change with the mass.", "Masses are in electron masses, at the polar phonons' energy from each band edge, and α is the Fröhlich coupling. The model leaves out short-range forces, which can trap a carrier whatever its α.", "Here k is in the reciprocal vectors of the cell that is given."], "caution": "Some of these results are doubtful; see the notes after them.", "structure": {"cell": {"a": 19.949, "b": 3.58, "c": 5.655}, "sites": [["Ir", "4c", 0.0773, 0.25, 0.0733], ["Ir", "4c", 0.3038, 0.25, 0.0588], ["S", "4c", 0.1237, 0.25, 0.4531], ["S", "4c", 0.2633, 0.25, 0.6792], ["S", "4c", 0.3591, 0.25, 0.4366], ["S", "4c", 0.4914, 0.25, 0.723]], "relaxed_in": "r²SCAN", "starting_structure": "a measured one from the Crystallography Open Database"}, "values": {"electron_frohlich_coupling": 0.126, "electron_polaron_binding_meV": 4.6, "electron_polaron_mass_m_e": 1.3, "hole_frohlich_coupling": 0.125, "hole_polaron_binding_meV": 4.6, "hole_polaron_mass_m_e": 1.2, "mean_longitudinal_polar_phonon_meV": 37}, "ground_state": {"method": "r²SCAN", "program": "dft", "energy_above_hull_meV_per_atom": 0, "magnetic_order": "none"}, "notes_on_the_results": {"notes": ["ε∞ is 14.77 and ε₀ is 16.2, and 1/ε∞ − 1/ε₀, as a mean over directions, is 0.00599. The longitudinal polar modes that screen most lie between 30 and 45 meV.", "Electrons, at a point near k = (0, 0, 0.1): the conductivity mass is 1.3, and α uses ⟨√m⟩² = 1.2. Summed over the polar modes, α is 0.13, and with a mean phonon of 37 meV the length √(ħ/2mω) is 9.4 Å. The polaron is bound by 4.6 meV, and its mass is 1.3. Another valley at the zone-boundary point k = (0, 0.5, 0.5), 0.09 eV further from the gap, is left out.", "Holes, at a point near k = (0.08, 0.15, 0.19): the conductivity mass is 1.2, and α uses ⟨√m⟩² = 1.1. Summed over the polar modes, α is 0.12, and with a mean phonon of 37 meV the length √(ħ/2mω) is 9.7 Å. The polaron is bound by 4.6 meV, and its mass is 1.2.", "Each band within 0.12 eV of an edge is calculated out to 0.4 Å⁻¹ from it, and interpolated smoothly between the calculated directions. The conductivity mass is from the carriers' mean squared speed in those bands, by Boltzmann's weights. Their kT is set to two fifths of the phonons' energy, so that a parabolic band's current would be carried at that energy.", "For the coupling and the range of masses, a band is taken as a parabola in each direction, which understates α and the polaron's mass where it flattens further out. Where it doesn't reach the phonons' energy, the parabola is fitted where it comes nearest to that, and is rough. In the coupling, a split-off band counts by its Boltzmann factor at 300 K, or is left out if it's over 0.04 eV away and flat in some direction. A polaron's mass is the conductivity mass times the factor that Feynman's whole solution gives for the ellipsoid that best fits its band.", "With so narrow a calculated gap, ε∞ and a light band's mass can be far off, and the polarons' values with them.", "The remaining notes are on the crystal's structure and ground state.", "Only estimates put some other structures of this formula higher, so one may still be lower. They rest partly on stored DFT results in the DFT code's r²SCAN, and partly on a structure that a learned potential relaxed, and DFT didn't.", "At its size, the gap in r²SCAN is typically 20 to 40% too narrow, by our tests, and can be under half the real one."]}, "run_times": {"this_property": ["r²SCAN DFPT Γ-point phonons, permittivity and Born charges with their ground state (24 atoms, 96 k-points, further k-points of its own for the field's response): 4.4 min on 16 vCPUs (AMD EPYC).", "r²SCAN single point with band energies, 5 runs (24 atoms, 56 k-points): from 8 s (bands at 14 k-points) to 37 s (bands at 393 k-points) on 16 vCPUs (AMD EPYC), summing to 85 s.", "r²SCAN single point with band energies, 2 runs (24 atoms, 56 k-points, bands at 1 k-point): 18 s each on 4 vCPUs (AMD EPYC).", "Together these used 95 vCPU-minutes."]}}